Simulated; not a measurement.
{"formula": "YbMn6Ge6", "space_group": "Amm2", "property": "orbital make-up of the electronic states", "method": {"name": "r²SCAN, with Löwdin's projections of the states", "program": "our DFT code", "known_error": "In our tests on 61 crystals, our DFT code and VASP agreed within 0.05 eV on a centre and 1 point on a share nine times in ten, but another choice of orbitals often changes a share by 10 to 60% of itself, and typically moves a centre by 0.1 eV, or by 0.3 for an early metal's d and 0.7 for a metal's p."}, "notes": ["Our DFT code projects the states on free atoms' orbitals, made orthogonal by Löwdin's method, and our own script averages over energy, so counts and shares are approximate.", "A shell's centre is the mean energy of the middle 80% of its filled states, over all its element's atoms, and its marks are the means around their 10% and 90% points. Its count includes its share of the bonds, so a formally empty shell has one too.", "Energies are from the Fermi level, and states are counted down to −12 eV, or −17 for Yb 5d, Ge 4s and Ge 4p. A shell may have gaps between its marks, so its centre is a mean and needn't be a level. Weight in a distant band can pull a mark far out, and the centre too.", "Densities of states are of both spins, and are converged to about 5%, except beside narrow peaks and in dips. Those at the Fermi level are averaged over about 0.1 eV, so beside a steep edge they take in its tail.", "The rest of the states lies in shells that aren't named, such as most elements' outer s, or in no orbital, as between the atoms. Most metals' empty p shells aren't projected on, so their neighbours' counts and shares take in part of that weight.", "The d shell of Yb is wide enough to take in part of the neighbours' states, so its weight in the filled states and at the Fermi level can be too high.", "These states are calculated without spin–orbit coupling, which would split Yb 4f.", "The remaining notes are on the crystal's structure and ground state.", "r²SCAN binds trivalent Yb too weakly, by about 0.6 eV for each Yb atom beyond its usual error, and divalent YbCl₂ by 0.4, in our tests against measurement. It also puts Yb's filled 4f levels too high, which narrows the gap of a compound of divalent Yb or closes it.", "r²SCAN can give a metal moments that are too large, or that the real one lacks, and can choose the wrong order.", "r²SCAN's large moments on Mn made several metals' volumes over 5% too large in our tests."], "caution": "The crystal's structure or ground state is in some doubt; see the notes after the results.", "structure": {"cell": {"a": 8.126, "b": 5.386, "c": 9.246}, "sites": [["Yb", "2a", 0, 0, 0], ["Mn", "4c", 0.2587, 0, 0.4988], ["Mn", "8f", 0.248, 0.2492, 0.2505], ["Ge", "2a", 0, 0, 0.3359], ["Ge", "2a", 0, 0, 0.661], ["Ge", "2b", 0.5, 0, 0.3211], ["Ge", "2b", 0.5, 0, 0.6745], ["Ge", "4c", 0.3458, 0, 0.0053]], "relaxed_in": "r²SCAN", "starting_structure": "a calculated one from the Materials Project"}, "values": {"filled_shells": {"Yb 5d": {"electrons_per_atom": 2.3, "centre_eV": -4.41, "lower_mark_eV": -10.1, "upper_mark_eV": -0.7}, "Yb 4f": {"electrons_per_atom": 13.7, "centre_eV": -0.36, "lower_mark_eV": -0.5, "upper_mark_eV": -0.3}, "Mn 3d": {"electrons_per_atom": 5.7, "centre_eV": -2.75, "lower_mark_eV": -4.6, "upper_mark_eV": -0.8}, "Ge 4s": {"electrons_per_atom": 1.4, "centre_eV": -9.0, "lower_mark_eV": -11.3, "upper_mark_eV": -4.3}, "Ge 4p": {"electrons_per_atom": 3.0, "centre_eV": -3.51, "lower_mark_eV": -7.1, "upper_mark_eV": -1.0}}, "states_at_the_fermi_level_per_eV_per_atom": 0.4, "mean_states_per_eV_per_atom_in_ranges_from_the_fermi_level": {"−1.5 to 0 eV": 1.26, "−0.3 to 0 eV": 1.23, "0 to 0.3 eV": 0.43, "0 to 1.5 eV": 0.65}, "shares_at_the_fermi_level_percent": {"Mn 3d": 53, "Ge 4p": 18, "Yb 4f": 15, "Yb 5d": 6, "Ge 4s": 2, "the rest": 5}, "states_at_the_fermi_level_per_eV_per_atom_of_its_element": {"Yb 5d": 0.32, "Yb 4f": 0.78, "Mn 3d": 0.46, "Ge 4s": 0.021, "Ge 4p": 0.16}}, "ground_state": {"method": "r²SCAN", "program": "our DFT code", "energy_above_hull_meV_per_atom": 50, "magnetic_order": "antiferromagnetic"}, "notes_on_the_results": {"notes": ["Within 1.5 eV of the Fermi level the density of states, per eV and atom and averaged over about 0.1 eV, is highest (4.56) at −0.35 eV. It stays above half of that from −0.47 to −0.23 eV. Within 1.5 eV of the Fermi level it is lowest (0.40) at the Fermi level.", "The remaining notes are on the crystal's structure and ground state.", "The crystal's structure is within 0.1 Å of space group Cmmm.", "The crystal's relaxation began in space group P6/mmm with 13 atoms in the primitive cell, and didn't keep that symmetry.", "Spin–orbit coupling takes the ground state's density of states at the Fermi level from 0.40 to 0.71 per eV per atom. So large a change may come from a sharp peak, and is then unreliable."]}, "run_times": {"this_property": ["Our DFT code, r²SCAN single point with density of states (26 atoms, 140 k-points, 672-point k-mesh for the density of states, spin-polarised): 15 min on 16 vCPUs (AMD EPYC)."]}}